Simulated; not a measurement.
{"formula": "SrZnGe2", "space_group": "Cmcm", "property": "relaxed structure and formation energy", "method": {"name": "r²SCAN", "program": "dft", "known_error": "On alloys and other crystals with few anions or none in our tests, it missed measured formation enthalpies by 0.05 eV per atom and volumes by 1.5% on average. Its competing phases and elements may have used any of our builds. Put on one zero, their energies agreed within 0.13 meV per atom in nine of ten, but about one magnetic run in fifty ended in another state."}, "notes": ["A learned potential took the relaxation's first steps, and DFT finished it. No distortion of lower symmetry was looked for, except any that an order of spins or orbitals brings, so the crystal may be unstable against one.", "The hull is built from a list of measured and predicted phases of these elements, in the same method. Most of those were relaxed by a learned potential and then loosely by DFT, which in a few left the potential's cell as it was.", "The states at the Fermi level are averaged over about 0.1 eV.", "A label such as Ge1 counts that element's sites, in the structure's order.", "The formation energy is relative to fcc Sr (ferromagnetic in r²SCAN, unlike the real metal; the moments lower that metal by about 8 meV per Sr atom), hcp Zn and diamond Ge.", "Our list of phases has no other structure of this formula, so none was compared."], "values": {"formation_energy_eV_per_atom": -0.458, "energy_above_hull_meV_per_atom": 20, "cohesive_energy_eV_per_atom": 3.21, "band_gap_eV": 0.0, "states_at_fermi_level_per_eV_per_atom": 0.26, "unenhanced_sommerfeld_coefficient_mJ_per_K2_per_mol_of_atoms": 0.61, "density_g_per_cm3": 5.61, "volume_Å3_per_atom": 22.09, "magnetic_order": "none", "dimensions_of_bonding": 3, "is_polar": false, "nearest_neighbours_Å": {"Zn–Ge": 2.46, "Sr–Ge": 3.34}, "neighbours": {"Sr": "10 Ge at 3.34 to 3.53 Å and 4 Zn at 3.41 Å", "Zn": "5 Ge (1 at 2.46, 2 at 2.53 and 2 at 2.66 Å) and 4 Sr at 3.41 Å", "Ge1": "1 Zn at 2.46 Å, 2 Ge at 2.52 Å and 6 Sr (4 at 3.37 and 2 at 3.42 Å)", "Ge2": "4 Zn (2 at 2.53 and 2 at 2.66 Å), 4 Ge at 3.16 Å and 4 Sr (2 at 3.34 and 2 at 3.53 Å)"}, "lowest_mixture_of_other_formulas": [{"formula": "Sr3Zn2Ge4", "space_group": "C2/m", "share_of_atoms": 0.562, "formation_energy_eV_per_atom": -0.615, "structure_is_from": "Alexandria"}, {"formula": "SrZn2Ge2", "space_group": "I4/mmm", "share_of_atoms": 0.312, "formation_energy_eV_per_atom": -0.42, "structure_is_from": "the Materials Project"}, {"formula": "Ge", "share_of_atoms": 0.125}], "energy_above_that_mixture_meV_per_atom": 20}, "structure": {"cell": {"a": 4.663, "b": 17.783, "c": 4.262}, "sites": [["Sr", "4c", 0, 0.1034, 0.25], ["Zn", "4c", 0, 0.3241, 0.25], ["Ge", "4c", 0, 0.4623, 0.25], ["Ge", "4c", 0, 0.7524, 0.25]], "relaxed_in": "r²SCAN", "before_relaxation": {"source": "a calculated one from the Alexandria database", "space_group": "Cmcm", "cell": {"a": 4.619, "b": 17.989, "c": 4.375}, "sites": [["Sr", "4c", 0, 0.1027, 0.25], ["Zn", "4c", 0, 0.3262, 0.25], ["Ge", "4c", 0, 0.4646, 0.25], ["Ge", "4c", 0, 0.7514, 0.25]]}}, "notes_on_the_results": {"notes": ["The relaxed crystal is itself among the listed phases, one from Alexandria.", "No moments survive from a start with parallel spins.", "Its electrons could fill whole bands, but these overlap the next by at least 1.55 eV."]}, "run_times": {"relaxation_and_ground_state": ["The learned potential PET-MAD, first guess at the structure, which DFT may not use (8 atoms): 9 s on 4 vCPUs (AMD EPYC).", "r²SCAN single point, 4 runs (8 atoms): from 8 s (196 k-points, light settings) to 24 s (512 k-points) on 4 vCPUs (AMD EPYC), summing to 57 s.", "r²SCAN relaxation (8 atoms, 280 k-points, 7 steps): 11 s on 16 vCPUs (AMD EPYC).", "r²SCAN single point with band energies (8 atoms, 270 k-points, bands at 238 k-points): 10 s on 16 vCPUs (AMD EPYC).", "Together these used 10 vCPU-minutes."]}}